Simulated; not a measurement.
{"formula": "Tl2NiSnO6", "space_group": "C2", "property": "band gap", "method": {"name": "HSE06, without phonons or spin–orbit coupling, but for the values that name the coupling", "program": "dft", "known_error": "In our tests on 44 magnetic insulators of 3d metals, HSE06 missed the measured gap, mostly an edge of absorption, by 0.7 eV on average, and was usually too wide."}, "notes": ["Whether the gap is direct is judged in the zone of the magnetic cell, which is twice as large as the crystal's primitive cell and folds its bands.", "HSE06 can hold up moments and open a false gap in a compound that is really a metal, as many with one d electron or a mixed valence are.", "That is with the moments along c, and is only an estimate, since a magnet's band edges may be other states in the two methods.", "The remaining notes are on the crystal's structure and ground state.", "r²SCAN+U can choose the wrong magnetic order, or give one to a crystal that really has none."], "structure": {"cell": {"a": 9.671, "b": 5.601, "c": 5.385, "beta": 122.9}, "sites": [["Tl", "4c", 0.2499, 0, 0.2201], ["Ni", "2a", 0, 0.4874, 0], ["Sn", "2b", 0, 0.987, 0.5], ["O", "4c", 0.0759, 0.2402, 0.8231], ["O", "4c", 0.0764, 0.7378, 0.8302], ["O", "4c", 0.2435, 0.9675, 0.6034]], "relaxed_in": "r²SCAN+U (U = 2.4 eV on Ni)", "starting_structure": "a calculated one from the Alexandria database"}, "values": {"band_gap_eV": 1.09, "gap_type": "direct", "least_direct_gap_eV": 1.09, "band_gap_with_spin_orbit_eV": 1.1, "sizes_of_the_largest_moments_within_atomic_spheres_μB": {"Ni": 1.71}}, "ground_state": {"method": "r²SCAN+U", "program": "dft", "energy_above_hull_meV_per_atom": 52, "band_gap_eV": 0.28, "band_gap_with_spin_orbit_eV": 0.29, "magnetic_order": "antiferromagnetic"}, "notes_on_the_results": {"notes": ["The gap with spin–orbit coupling is HSE06's, plus the 0.01 eV that the coupling adds to the gap in r²SCAN+U on this structure.", "The coupling changes the ground state's gap by at most a third, and on average narrows its direct gaps by under a third of the least one, so the bands are taken not to be inverted by it."]}, "run_times": {"this_property": ["HSE06 single point with band energies, 2 runs (20 atoms, 32 k-points, spin-polarised): 35 s (bands at 1 k-point) and 5.7 min (bands at 7 k-points) on 16 vCPUs."]}}